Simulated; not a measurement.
{"formula": "CsCmNb2O7", "space_group": "Pmc2_1", "property": "band gap", "method": {"name": "HSE06, without phonons or spin–orbit coupling, but for the values that name the coupling", "program": "dft", "known_error": "We have no test on such magnets, and in our tests on four magnetic dioxides of actinides HSE06 missed the measured gap by 0.3 eV on average."}, "notes": ["That is with the moments along c, and is only an estimate, since a magnet's band edges may be other states in the two methods.", "Coordinates of k are in the reciprocal axes of the conventional cell.", "The remaining notes are on the crystal's structure and ground state.", "Nearly all the compounds of Cm from which the hull is built are copies of like elements' compounds, so a missing competing phase is likelier than usual.", "r²SCAN can choose the wrong magnetic order, or give one to a crystal that really has none."], "values": {"band_gap_eV": 3.67, "gap_type": "direct", "valence_top_at": "zone-boundary point k = (0.5, 0, 0)", "conduction_bottom_at": "zone-boundary point k = (0.5, 0, 0)", "least_direct_gap_eV": 3.67, "band_gap_with_spin_orbit_eV": 3.2}, "structure": {"cell": {"a": 11.304, "b": 5.416, "c": 5.483}, "sites": [["Cs", "2a", 0, 0.2366, 0], ["Cm", "2b", 0.5, 0.2503, 0.0279], ["Nb", "4c", 0.2986, 0.2484, 0.4862], ["O", "2b", 0.5, 0.1704, 0.4524], ["O", "4c", 0.1448, 0.3009, 0.4948], ["O", "4c", 0.3083, 0.0581, 0.1674], ["O", "4c", 0.3569, 0.4633, 0.7579]], "relaxed_in": "r²SCAN", "starting_structure": "a guess, made by putting other elements into another crystal's structure, with its cell estimated from like compounds, by learned potentials and a fit to DFT's volumes"}, "ground_state": {"method": "r²SCAN", "program": "dft", "energy_above_hull_meV_per_atom": 14, "band_gap_eV": 2.29, "band_gap_with_spin_orbit_eV": 1.83, "magnetic_order": "antiferromagnetic"}, "notes_on_the_results": {"notes": ["The gap with spin–orbit coupling is HSE06's, less the 0.47 eV that the coupling takes from the gap in r²SCAN on this structure."]}, "run_times": {"this_property": ["HSE06 single point with band energies (22 atoms, 24 k-points, bands at 4 k-points, spin-polarised): 9.0 min on 16 vCPUs (Intel Xeon)."]}}